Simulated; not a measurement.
{"formula": "Tl3NpBr2F6", "space_group": "P-3m1", "property": "band gap", "method": {"name": "HSE06, without phonons or spin–orbit coupling", "program": "dft", "known_error": "We have no test on such magnets, and in our tests on four magnetic dioxides of actinides HSE06 missed the measured gap by 0.3 eV on average."}, "notes": ["The least direct gap is taken within one spin.", "Spin–orbit coupling, which is left out, may narrow this gap.", "In our tests on 202 insulators with thallium, it took 0.15 eV off the gap in the median, and up to 1.0.", "The remaining notes are on the crystal's structure and ground state.", "A partly filled 5f shell has several states in r²SCAN, and a calculation can end in one that is up to 0.1 eV per atom above the lowest, with another gap and another ranking of the magnetic orders.", "The ground state's moments on neptunium are the spins alone, without the orbital moments that spin–orbit coupling brings. The real moments on neptunium, and their order, may be quite different, or they may vanish.", "r²SCAN puts the filled 5f levels of neptunium too high and the empty ones too low, so the real gap may be much wider than r²SCAN's, as it was by 1.5 to 2 eV in our tests of three dioxides.", "r²SCAN can choose the wrong magnetic order, or give one to a crystal that really has none."], "caution": "The crystal's structure or ground state is in some doubt; see the notes after the results.", "structure": {"cell": {"a": 8.293, "c": 4.734}, "sites": [["Tl", "3e", 0.5, 0, 0], ["Np", "1b", 0, 0, 0.5], ["Br", "2d", "1/3", "2/3", 0.4813], ["F", "6i", 0.1172, 0.8828, 0.7551]], "relaxed_in": "r²SCAN", "starting_structure": "a calculated one from the Alexandria database"}, "values": {"band_gap_eV": 1.1, "gap_type": "indirect", "valence_top_at": "A", "conduction_bottom_at": "Γ", "least_direct_gap_eV": 1.14, "least_direct_gap_at": "A", "band_gap_with_spin_orbit_eV": null}, "ground_state": {"method": "r²SCAN", "program": "dft", "energy_above_hull_meV_per_atom": 68, "band_gap_eV": 0.41, "band_gap_with_spin_orbit_eV": 0.31, "magnetic_order": "ferromagnetic", "kind_of_order_is_decided_in_this_method": false}, "notes_on_the_results": {"notes": ["Both edges belong to the majority spin.", "HSE06 with spin–orbit coupling isn't set up here for magnets. The change that the coupling makes in r²SCAN would leave a gap of 1.00 eV, but what it does to this partly filled shell there needn't hold in HSE06.", "The remaining notes are on the crystal's structure and ground state.", "The crystal's relaxation began in space group C2/m with 12 atoms in the primitive cell, and ended within 0.03 Å of the higher symmetry of space group P-3m1.", "The magnetic order is undecided, since the lowest states are too close to rank with confidence.", "A run with spin–orbit coupling can settle in several states, so it was started both afresh and from the saved density of a run without the coupling. The start from the density gives the values with the coupling, since it ended 15 meV per Np atom below the fresh start, which had a gap of 0.25 eV. These starts can't rule out a still lower state. Each run that read the density was on the DFT code, and its time includes a repeat of the run that saved it."]}, "run_times": {"this_property": ["HSE06 single point with band energies, 2 runs (12 atoms, 36 k-points, bands at 3 k-points, spin-polarised): 3.4 to 7.1 min each on 16 vCPUs.", "PBEsol+U single point, 2 runs (12 atoms, 9 k-points, spin-polarised): 8 to 10 s each on 4 vCPUs (Intel Xeon).", "PBEsol+U search for the lowest filling of the orbitals (12 atoms, 9 k-points, spin-polarised, light settings): 44 s on 4 vCPUs (AMD EPYC).", "Together these used 2.9 vCPU-hours."]}}